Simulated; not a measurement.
{"step": "SiClI* → SiCl* + I*", "face": "CoSi₂(110)", "about": "Part of a network of reactions for the thermal atomic layer deposition of CoSi2 on itself. The slab was cut from the crystal at rev-vdW-DF2's lattice (a = 5.349 Å), and is 7.6 Å thick, with its lowest 60% of atoms held and Co and Si outermost. In rev-vdW-DF2 its surface energy is 16% above that of the lowest face that was tried, (111), at chemical potentials midway between those of the film's equilibria with its two neighbouring solids. In rev-vdW-DF2's tests of this slab with Cl, CO and an adatom, a finer k-mesh than the energies' moved an energy of adsorption by up to 0.03 eV (1.8%), a wider cell (where the site was the same) by 0.02 eV (1.3%), and more held layers by 0.03 eV (1.8%), where the percentages are of those energies' mean size.", "method": "Plane-wave PAW DFT in our DFT code. rev-vdW-DF2 made the structures and vibrations, from starts that learned potentials proposed, and r²SCAN+rVV10, optB88-vdW and RPBE are single points on those structures. optB88-vdW is close kin to rev-vdW-DF2, so their agreement shows little, and RPBE has no dispersion, so it binds large fragments too weakly. A star marks what is adsorbed. Each fragment is alone in its cell on a clean face, where a film that grows is crowded and rough. Energies are electronic, with no zero-point energy unless they say so. The slab is Co30Si60, with its lowest 54 atoms held, in a cell of 1.21 nm² by 25 Å, with a dipole correction. Its k-mesh is 2×2 shifted for structures and 3×3 shifted for energies, which are extrapolated from a Gaussian smearing of 0.2 eV. Each energy had a search for lower electronic states. rev-vdW-DF2's also tested for a magnet, and the other methods have spin only where it found one. Wavenumbers are with the slab held still, so by the reduced mass the stretch of a bond to one of its atoms is too low, by up to about half where that atom is much the lighter. Reactants and products are each at their lowest found, and apart, from runs that aren't among those timed here. Atoms count as bonded within 1.22 times the sum of their covalent radii plus 0.1 Å, and hollows of different stacking aren't told apart.", "search": "The learned potential PET-MAD began 18 scans and 40 guesses with the bonds half made, and refined the lowest, which it also tried at 24 other places. Another learned potential climbed from 32 copies of the lowest tops. DFT tried 4 of the lowest paths, and a lower one may exist. Moves between sites and conformers are taken to be faster than the step. One calculator jumped between all these structures, which is the likely cause of any warning on its trajectory's energy.", "known_errors": ["Against 15 barriers of small molecules on Ru, Rh, Ir and NiAl, derived from measurements (three are those of functionals that match molecular beams, one of them RPBE), the mean absolute error was 0.41 eV (46% of the mean size) in rev-vdW-DF2, 0.50 (55%) in r²SCAN+rVV10, 0.35 (39%) in optB88-vdW and 0.16 (18%) in RPBE. On average rev-vdW-DF2 put the 7 from the gas 0.56 eV (77%) too low, the 5 splittings on the surface 0.29 eV (31%) too low and the 3 recombinations 0.28 eV (22%) too high. In rev-vdW-DF2, 29 differences between them of over 0.2 eV (0.87 on average) were 58% off, and 86% had the right sign. So rev-vdW-DF2 missed our pass mark (0.2 eV and 25%, with differences under 50% off and 85% right in sign). RPBE met it. Trends between faces are barely tested. No measured case had a halogen, a precursor or a large ligand, or was on Mo or a silicide.", "A random 162 steps were searched again on PET-MAD alone, about three times as hard and from another seed. In rev-vdW-DF2 its top was over 0.1 eV lower (about 14% of a typical barrier) in 24, and that much higher in 11. Only 10 of the lower ones were converged saddles that lead to the products, and those were at most 0.5 eV lower.", "As a test of the program alone, VASP made r²SCAN+rVV10 single points on the same structures for 1099 steps of smaller fragments without spin. Its barriers differed from our DFT code's by a mean 0.004 eV (0.6% of their mean size), and by at most 0.03."], "outcome": "The top is a saddle that was converged on DFT's forces, with a negative curvature along its mode. DFT relaxations from its two sides gave the structures before and after it. Those could stop at 0.05 eV/Å, so either may be a shelf and no true minimum.", "top_above_the_reactants_eV": {"rev-vdW-DF2": 0.2, "r²SCAN+rVV10": 0.29, "optB88-vdW": 0.22, "RPBE": 0.2, "range": "0.09 eV, 40% of their mean size (0.09 eV without RPBE)"}, "reaction_energy_eV": {"rev-vdW-DF2": -0.63, "r²SCAN+rVV10": -0.9, "optB88-vdW": -0.48, "RPBE": -0.64, "range": "0.42 eV, 63% of their mean size (0.42 eV without RPBE)", "signs": "agree"}, "rates": {"about": "By transition-state theory, at kT/h over the highest in free energy of the top and the two sides, with no tunnelling, diffusion or count of equivalent paths. Where two fragments meet, a constant is per site, and is to be multiplied by both coverages. The adsorbate's atoms vibrate harmonically on a rigid slab, with imaginary modes and those under 50 cm⁻¹ raised to that, which understates the entropy of what is loosely bound.", "°C": [200, 300, 400], "forward": {"rev-vdW-DF2_zero_point_change_to_the_top_eV": -0.01, "rev-vdW-DF2_prefactor_over_the_top_at_300_°C_per_s": "2.9e+12", "log10_rate_constant_per_s": {"rev-vdW-DF2": [10.4, 10.8, 11.0], "r²SCAN+rVV10": [9.5, 10.0, 10.4], "optB88-vdW": [10.2, 10.6, 10.9], "RPBE": [10.4, 10.8, 11.0], "range": [0.9, 0.8, 0.6], "range_without_RPBE": [0.9, 0.8, 0.6]}}, "backward": {"rev-vdW-DF2_zero_point_change_to_the_top_eV": -0.01, "rev-vdW-DF2_prefactor_over_the_top_at_300_°C_per_s": "2.6e+12", "log10_rate_constant_per_s": {"rev-vdW-DF2": [3.6, 5.1, 6.2], "r²SCAN+rVV10": [-0.2, 2.0, 3.5], "optB88-vdW": [4.9, 6.3, 7.2], "RPBE": [3.5, 5.1, 6.2], "range": [5.1, 4.3, 3.7], "range_without_RPBE": [5.1, 4.3, 3.7]}}}, "in_rev-vdW-DF2": {"apart": {"SiClI*": "Si to 1 Co and 1 Si; I to 1 Co", "I*": "I to 1 Co and 1 Si", "SiCl*": "Si to 2 Co and 4 Si"}, "along_the_path": {"before": {"eV_against_the_top_on_the_structures_mesh": -0.16, "parting_Si2–I3_Å": 2.71, "bonded": "Si to 1 Co and 2 Si; I to 1 Co"}, "top": {"eV_against_the_top_on_the_structures_mesh": 0.0, "parting_Si2–I3_Å": 3.34, "bonded": "Si to 1 Co and 2 Si; I to 1 Co"}, "after": {"eV_against_the_top_on_the_structures_mesh": -0.91, "parting_Si2–I3_Å": 4.18, "bonded": "Si to 2 Co and 4 Si; I to 1 Co and 2 Si"}}, "at_the_top": {"bonds_to_the_slab_Å": {"Si2–Si(s)": [2.47, 2.47], "Si2–Co(s)": [2.47], "I3–Co(s)": [2.59]}, "own_bonds_Å": {"Cl1–Si2": 2.08}, "bader_charge_e": -0.31, "bader_charges_e": {"Cl1": -0.71, "Si2": 0.71, "I3": -0.31}, "work_function_eV": {"clean": 5.09, "with_it": 5.44}, "d_band_centre_of_the_bonded_atoms_when_clean_eV": -1.17, "largest_move_of_a_slab_atom_Å": 0.12, "wavenumbers_cm-1": "39i 25 61 71 91 114 175 236 502", "structure_Å": "Cl1 0.00 0.00 3.30; Si2 0.75 0.26 1.38; I3 3.65 1.26 2.68; Co(s) -1.20 -0.42 0.02; Si(s) 0.72 -1.80 0.02; Si(s) -0.57 1.85 0.02; Co(s) 3.87 1.35 0.10"}}, "run_times": ["a search for a fragment's poses with the learned potential PET-MAD (93 atoms): 725 s on 16 vCPUs (AMD EPYC).", "a search for a step's saddles with the learned potential PET-MAD (93 atoms): 1,419 s on 16 vCPUs (Intel Xeon).", "rev-vdW-DF2 search for a saddle and its ends in our DFT code, with the learned potential PET-MAD choosing the steps, 2 runs (93 atoms): 478 to 1,498 s each on 16 vCPUs (AMD EPYC, Intel Xeon).", "rev-vdW-DF2 relaxation of a slab in our DFT code (90 atoms): 25 s on 16 vCPUs (AMD EPYC).", "rev-vdW-DF2 single point on a slab in our DFT code, with a search for lower electronic states, 3 runs (90 to 93 atoms): 59 to 470 s each on 16 vCPUs (AMD EPYC, Intel Xeon).", "r²SCAN+rVV10 single point on a slab in our DFT code, with a search for lower electronic states, 2 runs (90 to 93 atoms): 132 to 348 s each on 16 vCPUs (AMD EPYC, Intel Xeon).", "optB88-vdW single point on a slab in our DFT code, with a search for lower electronic states, 2 runs (90 to 93 atoms): 107 to 154 s each on 16 vCPUs (Intel Xeon).", "RPBE single point on a slab in our DFT code, with a search for lower electronic states, 2 runs (90 to 93 atoms): 38 to 98 s each on 16 vCPUs (AMD EPYC, Intel Xeon).", "searches for saddles and their ends with a learned potential, and not DFT (93 atoms): 20 s on one shared H100.", "rev-vdW-DF2 force constants of an adsorbate by finite differences in our DFT code (93 atoms): 481 s on 16 vCPUs (Intel Xeon)."]}